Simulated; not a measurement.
{"formula": "Ba2TbNbO6", "space_group": "I4/m", "property": "dielectric response", "method": {"name": "r²SCAN perturbation theory, at 0 K", "program": "our DFT code", "known_error": "In our tests against measurements, in r²SCAN, electronic permittivities under 5, in transition metals' compounds, were typically 10% off (4 crystals), and static ones over 40 were from 6 to 130% too high, the largest worst (8, mostly measured at room temperature); in oxides with 4f in the core, three electronic ones were within 7%."}, "notes": ["The indices and the reflectance, at normal incidence, hold well below the gap and above the vibrations, and the polarisability is by Clausius and Mossotti's relation. A single permittivity is a mean over directions, and the single index and the reflectance follow from the mean electronic permittivity. The principal indices are listed lowest first, and the birefringence is their spread.", "Tensors have x along a and y in the plane of a and b, and a Born tensor is that of the atom at its site's listed position, with a row for each direction of the field. An element's sites are numbered in the structure's order.", "The listed frequencies are harmonic, at Γ and transverse, with each degenerate set given once. Stability away from Γ wasn't calculated.", "The remaining notes are on the crystal's structure and ground state.", "Tb is calculated as trivalent, with its 4f electrons held in the core, so their moment and levels are left out. Its PAW file is pslibrary's, regenerated with an added f projector that was set by agreement with VASP.", "Tb's filled 4f level can really lie above the anions' bands, and narrow the gap greatly.", "The gap in r²SCAN is usually too narrow, unless a real 4f level lies inside it."], "caution": "Some of these results are doubtful; see the notes after them.", "values": {"static_permittivity": 43.6, "electronic_permittivity": 4.47, "ionic_permittivity": 39.1, "refractive_index": 2.11, "principal_refractive_indices": [2.109, 2.109, 2.123], "birefringence": 0.014, "reflectance_below_the_gap": 0.128, "electronic_polarisability_Å3_per_formula_unit": 19.5, "static_permittivity_tensor": [[45.3, 0, 0], [0, 45.3, 0], [0, 0, 40.2]], "electronic_permittivity_tensor": [[4.45, 0, 0], [0, 4.45, 0], [0, 0, 4.51]], "born_charges_e": [{"site": "Ba", "mean": 2.71, "tensor": [[2.66, -0.03, 0], [0.03, 2.66, 0], [0, 0, 2.81]]}, {"site": "Tb", "mean": 4.87, "tensor": [[4.85, 0.22, 0], [-0.22, 4.85, 0], [0, 0, 4.9]]}, {"site": "Nb", "mean": 6.85, "tensor": [[6.86, -0.03, 0], [0.03, 6.86, 0], [0, 0, 6.84]]}, {"site": "O1", "mean": -2.85, "tensor": [[-1.92, -0.02, 0], [0.02, -1.92, 0], [0, 0, -4.71]]}, {"site": "O2", "mean": -2.86, "tensor": [[-3.5, -1.38, 0], [-1.34, -3.1, 0], [0, 0, -1.98]]}], "infrared_active_frequencies_cm-1": [101, 114, 161, 168, 198, 292, 293, 498, 503], "permittivity_that_each_adds": [13.0, 4.03, 9.8, 6.14, 0.93, 1.05, 2.1, 1.4, 0.68], "other_optical_frequencies_cm-1": [25, 101, 105, 135, 210, 374, 380, 543, 545, 797], "highest_polar_longitudinal_frequency_cm-1": 691}, "measured": ["Measured on Ba(Tb0.5Nb0.5)O3 (alloy, complex perovskite): static permittivity 39 (at microwave frequency)."], "structure": {"cell": {"a": 5.975, "c": 8.518}, "sites": [["Ba", "4d", 0, 0.5, 0.25], ["Tb", "2a", 0, 0, 0], ["Nb", "2b", 0, 0, 0.5], ["O", "4e", 0, 0, 0.2651], ["O", "8h", 0.2343, 0.2967, 0]], "relaxed_in": "r²SCAN", "starting_structure": "a measured one from the Crystallography Open Database"}, "ground_state": {"method": "r²SCAN", "program": "our DFT code", "energy_above_hull_meV_per_atom": 0, "magnetic_order_without_4f_moments": "none"}, "notes_on_the_results": {"notes": ["Of the 39.1 that the ions add to the mean permittivity, 13.0 comes from the vibration at 101 cm⁻¹ (kinetic energy 51% Ba and 31% O), 9.80 from that at 161 cm⁻¹ (51% Tb and 45% O) and 6.14 from that at 168 cm⁻¹ (50% Tb and 48% O). The polar vibrations' mean frequency, weighted by what each adds and taken over inverse squares, is 132 cm⁻¹.", "The lowest optical vibration's kinetic energy is 96% O, and the highest one's 100% O.", "The lowest vibration at Γ, at 25 cm⁻¹, is too near zero to tell whether the crystal would distort.", "The structure's symmetry forbids piezoelectricity."]}, "run_times": {"this_property": ["Our DFT code, r²SCAN DFPT Γ-point phonons, permittivity and Born charges with their ground state (10 atoms, 4×4×4 k-mesh, 4×4×4 k-mesh for the field's response in a reduced basis, 288-point k-mesh for the sum of the electric susceptibility): 2.3 min on 16 vCPUs (AMD EPYC)."]}}